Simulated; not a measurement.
{"formula": "YMg4Cu", "space_group": "Cmmm", "property": "pair of antisites", "of": {"defect": "Mg and Y on each other's sites", "charge": 0}, "method": {"name": "r²SCAN supercell, relaxed in a fixed cell", "program": "dft", "known_error": "It wasn't checked against measurement; in our tests larger cells changed it by up to 0.52 eV, and may change it by more where the two atoms aren't neighbours or leave their sites."}, "notes": ["Two nearby atoms of unlike elements, from among Cu, Mg and Y, were exchanged in a supercell of 72 atoms that repeats every 11.6 Å, and all atoms were relaxed in the fixed cell.", "An element's sites are numbered in the order in which the structure lists them."], "caution": "The crystal's structure or ground state is in some doubt; see the notes after the results.", "values": {"energy_to_exchange_two_nearby_atoms_eV": 0.95}, "structure": {"cell": {"a": 13.502, "b": 20.225, "c": 3.873}, "sites": [["Y", "4g", 0.3013, 0, 0], ["Y", "4i", 0, 0.3675, 0], ["Mg", "2a", 0, 0, 0], ["Mg", "2c", 0.5, 0, 0.5], ["Mg", "4i", 0, 0.1654, 0], ["Mg", "8p", 0.2453, 0.1687, 0], ["Mg", "8q", 0.119, 0.2558, 0.5], ["Mg", "8q", 0.1314, 0.0802, 0.5], ["Cu", "8q", 0.1591, 0.3947, 0.5]], "relaxed_in": "r²SCAN", "starting_structure": "a calculated one from the Materials Project"}, "ground_state": {"method": "r²SCAN", "program": "dft", "energy_above_hull_meV_per_atom": 0, "magnetic_order": "none"}, "notes_on_the_results": {"notes": ["The cheapest pair that stays exchanged is Mg4–Y1 (3.49 Å), whose exchange takes 0.95 eV.", "The mean distance to the atoms that were nearest to each site goes from 2.66 to 2.72 Å with Y on Mg4's site (2 Cu) and from 2.93 to 2.86 Å with Mg on Y1's site (4 Cu).", "A learned potential (PET-OMat) gave DFT its first guesses, and found no other low minimum by pushing the atoms around this pair, leaving aside any in which it goes back. Also relaxed: Mg4–Y2 (3.52 Å), 0.05 eV higher; Cu–Mg4 (2.66 Å), 0.07 eV higher; Mg6–Y1 (3.41 Å), 0.08 eV higher; Mg3–Y1 (5.27 Å), 0.09 eV higher; Mg5–Y2 (3.38 Å), 0.13 eV higher; Mg5–Y1 (5.41 Å), 0.16 eV higher; Mg5–Y1 (6.05 Å), 0.18 eV higher; Mg1–Y2 (7.26 Å), 0.18 eV higher; another Mg1–Y2 (7.26 Å), 0.18 eV higher; Mg3–Y2 (4.09 Å), 0.19 eV higher; Mg6–Y2 (5.44 Å), 0.20 eV higher; Mg1–Y1 (4.07 Å), 0.27 eV higher; and 11 more. Part of that comparison is only on the relaxation's coarser k-points. Cu–Y1 (2.93 Å), Cu–Y2 (2.94 Å) and Cu–Y2 (5.61 Å) don't count, since on relaxing one of the two atoms goes back to its own site.", "The remaining notes are on the crystal's structure and ground state.", "Learned potentials relaxed some other structures of this formula and put them higher, and DFT didn't calculate them, so one may still be lower."]}, "run_times": {"this_property": ["The learned potential PET-OMat, relaxations of a supercell with an antisite pair, 2 runs (72 atoms): 86 s (23 defect positions) and 2.0 min (4 defect positions) on 16 vCPUs (AMD EPYC).", "r²SCAN relaxation in a fixed cell, 28 runs (72 atoms, 16 k-points): from 48 s (4 steps) to 8.4 min (15 steps) on 16 vCPUs, summing to 65 min.", "r²SCAN single point, 61 runs: from 35 s (24 atoms, 315 k-points) to 12 min (72 atoms, 105 k-points) on 16 vCPUs, summing to 3.8 h.", "r²SCAN single point (24 atoms, 48 k-points): 26 s on 4 vCPUs (Intel Xeon).", "Together these used 79 vCPU-hours.", "Its runs, timed or not, include those on the perfect crystal."]}}